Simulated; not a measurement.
{"property": "formation energy and charge levels of a defect in a 2D semiconductor or insulator", "host": "monolayer PdS₂ (pentagonal)", "formula": "PdS2", "defect": "Pt on a site of Pd beside a vacancy on a site of S", "symbol": "Pt_Pd–v_S", "series": ["Atoms on a site of Pd, beside a vacancy on a site of S, in monolayer PdS₂, with what is put in changing", "Monolayers with Pt on the site of a cation beside a vacancy on the site of an anion, with the host changing"], "method": "Plane-wave PAW DFT in our DFT code, on a free-standing monolayer that repeats only in its plane, with no symmetry and no vibrations. r²SCAN+rVV10 made 85 rough relaxations in a cell of 48 sites at one k-point, from different sites, remade bonds, random moves and net spins, and from the lowest neutral shapes among 120 relaxations in a learned potential. The search had no starts from the learned potential PET-MAD. In 3,051 other cases its starts gave a neutral form over 0.1 eV (4% of a typical gap) below the other first starts' in 1.0%, and such a form of another defect in 2.4%. That test covered only neutral states. r²SCAN+rVV10 relaxed the lowest few at each charge in the main cell of 72 sites at Γ, and HSE06, which has no dispersion here, relaxed the lowest few of those, and each charge's shape at the next. r²SCAN+rVV10 also tried HSE06's lowest. rev-vdW-DF2 relaxed only r²SCAN+rVV10's lowest, or failing that HSE06's. Each of these three functionals has its own lattice, which is held. Forces were brought under 0.025 eV/Å. The charges from −2 to +2 were tried. The screened hybrid is a single point on HSE06's structure. It is r²SCAN with a share of exact exchange that follows the sheet's calculated screening, from 7% at short range to 100% at long range. Spin–orbit coupling is only in the values that name it, which are single points with any moment along the normal. Each listed charge's lowest state in the main cell was tested by our DFT code's search for lower electronic states. A charged cell is corrected to a lone defect by our own form of the dielectric-slab correction (after Komsa and others, Phys. Rev. X 4, 031044), with r²SCAN+rVV10's static polarisabilities and the far atoms' potentials.", "lab_check_and_known_error": "This kind missed its lab check for levels, sites and ionisation energies, and passed it for the type of doping. The levels were measured by tunnelling in Mo and W dichalcogenides on substrates, while these sheets are free, and are themselves uncertain by 0.1 to 0.35 eV. With spin–orbit shifts added, HSE06's one-electron levels missed 21 measured depths by 0.30 eV on average (14% of the gap, against a mark of 10%), mostly by being shallower, and ordered 87% of clearly different pairs rightly. Its charge transition levels missed 12 by 0.29 eV (15%), the screened hybrid's by 0.27 (14%), and both ordered only 55% rightly. HSE06 had the measured type of doping in 24 of 26 cases, and the site, shape or spin in 10 of 14, some of them measured on thicker crystals, and two hosts' ionisation energies missed by 3% on average. Before doubtful measurements were set aside those were 25 of 29, 10 of 15 and, for three hosts, 6%. No formation energy was checked against a measurement. In r²SCAN+rVV10, and mostly in Mo and W dichalcogenides, a cell about twice as large moved formation energies and levels by 0.02 eV on average (under 1% of the mean energy or gap), though a shallow carrier's can move by 0.2. In that functional VASP repeated 49 formation energies to 0.02 eV on average (0.7% of their mean size), and 99 levels to under 0.01 eV (0.3% of the gap). In 59 cases from across this kind, a search with three times the starts found an HSE06 state that was over 0.1 eV lower (4% of a typical gap) at 10 of 195 charges, by up to 0.85 eV, though at none in a Mo or W dichalcogenide.", "definitions": "A defect counts as named while its guests stay near their sites and no other atom leaves its own by most of a bond. Other defects of the same atoms, such as swaps, weren't searched in full. Charge transition levels are thermodynamic, between the lowest shapes and spins found at each charge, and include the weakly screened energy of charging a sheet in vacuum. Of the band gaps, only the screened hybrid's and G₀W₀'s have that energy too, so a level just beyond another method's edge (a negative depth) can be inside a free sheet's gap. The screened hybrid's depths can be a few tenths of an eV too large, as its gap is mostly wider than G₀W₀'s and lacks spin–orbit coupling. A substrate or a dielectric would narrow the gap, and make donors and acceptors shallower. A carrier spreads over the cell if its mean weight on the outer half of the atoms is over 60% of that on all. A charge that is only such a carrier isn't counted, and a method that doesn't hold a charge has no value for its levels. A defect that is positive at mid-gap acts as a donor, and one that is negative as an acceptor, while a neutral one may still be a deep trap. There two charges are given where a level lies within 0.1 eV, and a neutral defect's spread carrier counts as given up. The screening length is 2π times the in-plane polarisability. One-electron levels are Kohn–Sham eigenvalues above that method's valence band, aligned by the far atoms with no charge correction. They're among the ten bands on either side of the last filled one, less those that spread over the cell. Without spin or spin–orbit coupling each holds two electrons. HSE06's solid reservoirs have r²SCAN+rVV10's cells, which are scaled to its own minimum unless they hold layers, chains or molecules. In a limit that is rich in one of the host's elements, the monolayer sets the other's, and no further compound is considered. A method in which the monolayer is unstable against its elements has no such limits. Heights count from the bent sheet, and nearest atoms are in Å from the defect's middle, with z along the normal. Moments are Hirshfeld's. A small v is a vacancy.", "notes": ["In HSE06 at the charges 0 and +1 the empty site lies about 3.4 Å from the Pt's, and not among its nearest at 2.3 Å, so the pair's name fits loosely.", "HSE06 suits metals poorly, so its formation energies that rest on metallic Pd are less sure, though the levels don't rest on that. In HSE06, r²SCAN+rVV10 and rev-vdW-DF2 that metal has a cohesion of about 3.0, 4.4 and 4.0 eV an atom.", "HSE06 suits metals poorly, so its formation energies that rest on metallic Pt are less sure, though the levels don't rest on that. In HSE06, r²SCAN+rVV10 and rev-vdW-DF2 that metal has a cohesion of about 4.9, 6.1 and 5.9 eV an atom.", "In HSE06 the level to the charge +2 lies well inside the valence band, and isn't listed.", "In HSE06 the level to the charge -2 lies well inside the conduction band, and isn't listed.", "In HSE06 the charge -1 is stable over less than 0.15 eV, which is within the method's error."], "host_values": {"lattice_constants_Å": {"HSE06": [5.427, 5.524], "r²SCAN+rVV10": [5.407, 5.526], "rev-vdW-DF2": [5.435, 5.551]}, "bonds_in_HSE06_Å": {"S–S": [2.08], "Pd–S": [2.31, 2.32]}, "band_gap_eV": {"HSE06": 2.19, "screened hybrid": 2.76, "r²SCAN+rVV10": 1.44, "rev-vdW-DF2": 1.3, "r²SCAN+rVV10 with spin–orbit coupling": 1.41, "G₀W₀ from r²SCAN, on HSE06's structure": 2.49}, "valence_band_from_the_vacuum_eV": {"HSE06": -6.2, "screened hybrid": -6.53, "r²SCAN+rVV10": -5.75, "rev-vdW-DF2": -5.78, "r²SCAN+rVV10 with spin–orbit coupling": -5.75}, "static_screening_length_in_r²SCAN+rVV10_Å": 24.8, "formation_energy_eV_per_formula_unit": {"HSE06": -1.29, "r²SCAN+rVV10": -0.65, "rev-vdW-DF2": -0.58}}, "formation_energy_when_neutral_eV": {"from fcc Pt, fcc Pd and α-S": {"HSE06": 2.21, "r²SCAN+rVV10": 2.1, "rev-vdW-DF2": 2.02}, "on the two limits": "They are lower bounds, since a guest's own compounds with the host's elements may form first, which can raise them by several eV.", "S-rich, with Pt from fcc Pt": {"HSE06": 0.93, "r²SCAN+rVV10": 1.46, "rev-vdW-DF2": 1.44}, "Pd-rich, with Pt from fcc Pt": {"HSE06": 1.57, "r²SCAN+rVV10": 1.78, "rev-vdW-DF2": 1.73}}, "energy_to_part_it_into_its_two_neutral_defects_eV": {"HSE06": -0.08, "r²SCAN+rVV10": -0.1, "rev-vdW-DF2": -0.08}, "charge_with_the_Fermi_level_at_mid_gap": {"HSE06": "0", "screened hybrid": "0", "r²SCAN+rVV10": "0", "rev-vdW-DF2": "0"}, "charges_stable_within_the_gap": {"HSE06": [0, -1], "screened hybrid": [1, 0, -1]}, "charge_transition_levels": [{"transition": "(+1/0)", "caution": "Some of these results are doubtful; see the notes after them.", "from_the_vacuum_eV": {"HSE06": -6.27, "screened hybrid": -6.24, "r²SCAN+rVV10": -6.06, "rev-vdW-DF2": -6.1, "r²SCAN+rVV10 with spin–orbit coupling": -6.04}, "above_the_valence_band_eV": {"HSE06": -0.07, "screened hybrid": 0.29, "r²SCAN+rVV10": -0.3, "rev-vdW-DF2": -0.32, "r²SCAN+rVV10 with spin–orbit coupling": -0.29}, "below_the_conduction_band_eV": {"HSE06": 2.26, "screened hybrid": 2.47, "r²SCAN+rVV10": 1.74, "rev-vdW-DF2": 1.62, "r²SCAN+rVV10 with spin–orbit coupling": 1.71}, "notes_on_the_results": {"caution": ["At the charge +1 the same atoms were 0.7 eV lower as another defect, in r²SCAN+rVV10's rough search, though against the neutral state the counted one then gained most of that in the main cell."]}}, {"transition": "(0/-1)", "caution": "Some of these results are doubtful; see the notes after them.", "from_the_vacuum_eV": {"HSE06": -4.04, "screened hybrid": -4.08, "r²SCAN+rVV10": -4.06, "rev-vdW-DF2": -4.22, "r²SCAN+rVV10 with spin–orbit coupling": -4.05}, "above_the_valence_band_eV": {"HSE06": 2.17, "screened hybrid": 2.45, "r²SCAN+rVV10": 1.7, "rev-vdW-DF2": 1.56, "r²SCAN+rVV10 with spin–orbit coupling": 1.69}, "below_the_conduction_band_eV": {"HSE06": 0.02, "screened hybrid": 0.31, "r²SCAN+rVV10": -0.26, "rev-vdW-DF2": -0.26, "r²SCAN+rVV10 with spin–orbit coupling": -0.28}, "notes_on_the_results": {"caution": ["At the charge -1 the same atoms were 0.2 eV lower as another defect, in HSE06, which isn't counted."]}}], "agreement_of_the_methods": "HSE06, r²SCAN+rVV10 and rev-vdW-DF2 agree on the sign of the formation energy from the elements, and span 0.19 eV, or 9% of the largest. HSE06, screened hybrid, r²SCAN+rVV10 and rev-vdW-DF2 agree on its charge at mid-gap. From the vacuum, the 4 functionals' (+1/0) levels span 0.21 eV, or 10% of HSE06's gap. From the vacuum, the 4 functionals' (0/-1) levels span 0.18 eV, or 8% of HSE06's gap.", "states": [{"charge": 1, "method": "HSE06", "net_spin_μB": 1, "structure": "One Pt lies 0.05 Å along the normal and 0.10 Å sideways from a site of Pd, with 4 S at 2.30 (×3) and 2.32 Å. A site of S is empty, and around it Pd–Pd is 3.85 Å, against 3.87 Å in the perfect sheet and Pd–S is 3.07 and 3.13 Å, against 3.39 and 3.48 Å in the perfect sheet. The two sites are 3.40 Å apart.", "largest_moments_μB": ["S 0.57", "Pt 0.20", "Pd 0.10"], "Bader_charges_e": ["Pt +0.35"], "one_electron_levels_in_the_gap_eV": {"HSE06": ["1.41: up, empty, 51% on S, 47% on Pd", "1.65: up, empty, 50% on S, 49% on Pd", "0.62: down, empty, 67% on S, 18% on Pt, 15% on Pd", "1.44: down, empty, 51% on S, 47% on Pd", "1.65: down, empty, 50% on S, 49% on Pd"], "r²SCAN+rVV10 with spin–orbit coupling": ["0.12: empty", "0.96 (×2): empty", "1.05 (×2): empty"]}, "charge_correction_eV": 0.69, "nearest_atoms": ["Pt 1.60 -0.28 -0.10", "S -0.64 -0.72 0.06", "S 3.78 0.28 -0.53", "S 2.19 -2.45 -0.69", "S 1.16 1.84 0.67", "Pd -1.00 2.39 0.07", "Pd -3.70 -0.36 0.09", "S -3.15 2.95 -0.58", "S -3.25 -2.48 -0.68", "S -4.27 1.81 0.73", "Pd -1.08 -3.02 -0.09", "S 4.95 -0.96 0.65", "S 1.06 -3.63 0.58", "S 2.26 3.06 -0.61"], "next_states_found": [{"higher_by_eV": {"HSE06": 0.87}, "net_spin_μB": 1, "structure": "One S lies 0.12 Å inwards and 1.04 Å sideways from a site of S, with 1 S at 2.08 Å and 3 Pd at 2.42, 2.53 and 2.61 Å. One S lies 0.14 Å beyond the sheet's outer plane of atoms, in a hollow, with 1 S at 2.08 Å, 1 Pt at 2.28 Å and 1 Pd at 2.29 Å. One Pt lies 0.24 Å along the normal and 0.65 Å sideways from a site of Pd, with 4 S at 2.28, 2.30, 2.34 and 2.37 Å. A site of S is empty, and around it Pd–Pd is 3.59 Å, against 3.87 Å in the perfect sheet. A site of S is empty, and around it Pd–S is 3.92 Å, against 3.48 Å in the perfect sheet. The sheet bends by 0.8 Å across the cell."}]}, {"charge": 0, "method": "HSE06", "net_spin_μB": 0, "structure": "One Pt lies 0.07 Å along the normal and 0.13 Å sideways from a site of Pd, with 4 S at 2.26, 2.30, 2.32 and 2.41 Å. A site of S is empty, and around it Pd–Pd is 3.77 Å, against 3.87 Å in the perfect sheet and Pd–S is 2.87 and 2.99 Å, against 3.39 and 3.48 Å in the perfect sheet. The two sites are 3.39 Å apart.", "Bader_charges_e": ["Pt +0.30"], "one_electron_levels_in_the_gap_eV": {"HSE06": ["0.21: filled, 67% on S, 20% on Pd, 13% on Pt", "1.87: empty, 51% on S, 47% on Pd", "1.90: empty, 50% on S, 48% on Pd"], "r²SCAN+rVV10 with spin–orbit coupling": ["0.03 (×2): filled", "0.15 (×2): filled", "1.17 (×4): empty"]}, "nearest_atoms": ["Pt 1.58 -0.27 -0.11", "S -0.76 -0.65 0.33", "Pd -0.98 2.32 0.07", "S 3.76 0.27 -0.63", "Pd -3.61 -0.38 0.11", "S 1.16 1.81 0.67", "S 2.17 -2.44 -0.69", "S -3.13 2.93 -0.58", "S -3.19 -2.46 -0.71", "S 4.94 -0.94 0.61", "S -4.24 1.79 0.74", "Pd -1.09 -3.02 -0.07", "S 1.05 -3.62 0.60", "S 2.25 3.04 -0.63"]}, {"charge": -1, "method": "HSE06", "net_spin_μB": 1, "structure": "One Pt lies 0.13 Å along the normal and 0.24 Å sideways from a site of Pd, with 4 S at 2.26, 2.28, 2.36 and 2.62 Å. A site of S is empty, and around it Pd–S is 3.29 Å, against 3.48 Å in the perfect sheet. The two sites are 2.32 Å apart. The sheet bends by 0.2 Å across the cell.", "largest_moments_μB": ["Pd 0.52", "S 0.12", "S 0.06", "S 0.05"], "Bader_charges_e": ["Pt +0.29"], "one_electron_levels_in_the_gap_eV": {"HSE06": ["0.12: up, filled, 65% on S, 29% on Pd, 6% on Pt", "0.28: up, filled, 68% on S, 26% on Pd, 6% on Pt", "1.29: up, filled, 53% on S, 46% on Pd", "0.14: down, filled, 71% on S, 25% on Pd", "0.19: down, filled, 59% on S, 38% on Pd", "0.30: down, filled, 68% on S, 25% on Pd, 6% on Pt"], "r²SCAN+rVV10 with spin–orbit coupling": ["0.07 (×2): filled", "0.12: filled", "0.24 (×2): filled", "1.10: filled"]}, "charge_correction_eV": 0.72, "nearest_atoms": ["Pt 0.97 0.36 -0.03", "S -1.61 0.72 -0.25", "S 3.15 0.86 -0.45", "S 1.62 -1.85 -0.59", "S 0.60 2.44 0.78", "Pd -1.55 -2.57 -0.11", "S 0.56 -3.09 0.69", "Pd -4.04 0.21 0.09", "S 4.37 -0.36 0.73", "S -3.63 -1.85 -0.76", "S 1.71 3.66 -0.51", "Pd -1.47 3.03 0.12"], "next_states_found": [{"higher_by_eV": {"HSE06": 0.36}, "net_spin_μB": 1, "structure": "One Pt lies 0.80 Å inwards and 0.82 Å sideways from a site of S, with 3 S at 2.25 (×2) and 2.58 Å and 1 Pd at 2.65 Å. A site of Pd is empty, and around it S–S is 3.29 and 3.51 Å, against 3.18 and 3.37 Å in the perfect sheet. The two sites are 2.32 Å apart. The sheet bends by 0.3 Å across the cell."}]}], "lowest_neutral_shapes_of_the_search": [{"method": "r²SCAN+rVV10, roughly, in the small cell", "above_the_lowest_eV": 0.0, "net_spin_μB": 0, "structure": "One S lies 0.99 Å inwards and 0.49 Å sideways from a site of S, with 1 Pt at 2.41 Å and 3 Pd at 2.45, 2.88 and 2.91 Å. One Pt lies 0.19 Å along the normal and 0.10 Å sideways from a site of Pd, with 4 S at 2.26, 2.29, 2.32 and 2.41 Å. A site of S is empty, and around it Pd–Pd is 3.75 Å, against 3.87 Å in the perfect sheet."}, {"method": "r²SCAN+rVV10, roughly, in the small cell", "above_the_lowest_eV": 0.75, "net_spin_μB": 0, "structure": "One S lies 0.18 Å inwards and 1.12 Å sideways from a site of S, with 1 S at 2.10 Å and 3 Pd at 2.39, 2.55 and 2.60 Å. One S lies 0.19 Å beyond the sheet's outer plane of atoms, in a hollow, with 1 S at 2.10 Å, 1 Pt at 2.25 Å and 1 Pd at 2.29 Å. One Pt lies 0.23 Å along the normal and 0.63 Å sideways from a site of Pd, with 4 S at 2.25, 2.27, 2.37 and 2.39 Å. A site of S is empty, and around it Pd–Pd is 3.61 Å, against 3.87 Å in the perfect sheet. A site of S is empty, and around it Pd–S is 3.77 Å, against 3.48 Å in the perfect sheet. The sheet bends by 0.4 Å across the cell."}, {"method": "r²SCAN+rVV10, roughly, in the small cell", "above_the_lowest_eV": 0.76, "net_spin_μB": 0, "structure": "One S lies 0.28 Å beyond the sheet's outer plane of atoms, in a hollow, with 1 S at 2.12 Å, 1 Pd at 2.27 Å and 1 Pt at 2.31 Å. One Pt lies 0.06 Å along the normal and 0.23 Å sideways from a site of Pd, with 4 S at 2.26 (×2), 2.31 and 2.40 Å. A site of S is empty, and around it Pd–S is 2.45 Å, against 3.48 Å in the perfect sheet. A site of S is empty, and around it Pd–Pd is 4.58 Å, against 3.87 Å in the perfect sheet and Pd–S is 3.02 and 3.48 Å, against 3.38 and 3.48 Å in the perfect sheet. Of the host's atoms, these have drawn together: Pd–S from 3.48 to 2.45 Å. The sheet bends by 0.2 Å across the cell."}], "run_times": ["r²SCAN+rVV10 single point in our DFT code (48 atoms): 17 s on 4 vCPUs (AMD EPYC).", "r²SCAN+rVV10 rough relaxations of the search, up to eight in turn, in our DFT code, 18 runs (47 atoms): 161 to 1,895 s each on 4 vCPUs (AMD EPYC 9755).", "relaxations with a learned potential, and not DFT (47 atoms): 14 s on one shared H100.", "r²SCAN+rVV10 single point in our DFT code, 6 runs (71 to 72 atoms): 37 to 136 s each on 16 vCPUs (AMD EPYC, AMD EPYC 9755, Intel Xeon).", "r²SCAN+rVV10 relaxation in our DFT code, 15 runs (71 atoms): 106 to 366 s each on 16 vCPUs (AMD EPYC 9755, Intel Xeon 6975P-C).", "HSE06 single point in our DFT code (72 atoms): 10 s on one H200.", "HSE06 relaxation in our DFT code, 14 runs (71 atoms): 12 to 23 s each on one H100.", "r²SCAN+rVV10 search for a lower electronic state in our DFT code, 5 runs (71 atoms): 264 to 362 s each on 16 vCPUs (AMD EPYC 9755).", "HSE06 search for a lower electronic state in our DFT code, 6 runs (71 atoms): 21 to 52 s each on one H100.", "screened hybrid single point in our DFT code (72 atoms): 21 s on one H200.", "screened hybrid single point with a search for a lower electronic state in our DFT code, 5 runs (71 atoms): 39 to 74 s each on one H100.", "rev-vdW-DF2 single point in our DFT code (72 atoms): 16 s on 16 vCPUs (AMD EPYC).", "rev-vdW-DF2 relaxation with a search for a lower electronic state in our DFT code, 5 runs (71 atoms): 89 to 251 s each on 16 vCPUs (AMD EPYC 9755).", "r²SCAN+rVV10 spin–orbit single point in our DFT code (72 atoms): 13 s on one H200.", "r²SCAN+rVV10 spin–orbit single point with a search for a lower electronic state in our DFT code, 4 runs (71 atoms): 16 to 24 s each on one H100."]}